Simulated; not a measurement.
{"formula": "Cs4PbNp3O12", "space_group": "Im-3m", "property": "magnetic ground state among collinear orders", "method": {"name": "r²SCAN", "program": "dft", "known_error": "On compounds of Ce, Yb and the actinides in our tests, it told rightly whether a magnet has a net moment or is an antiferromagnet in 29 of 41, and gave moments to 30 of 43 that have no magnetic order."}, "notes": ["The moments are spins alone, and a site's is that within a sphere whose radius is about 0.4 of its atom's shortest bond.", "A label such as O2 counts that element's sites, in the structure's order.", "The values with spin–orbit coupling rest on a further run, with no atom moved and the spins started along c. All the others leave it out. A small change in an actinide's spin doesn't show that the coupling matters little.", "A partly filled 5f shell has several states in r²SCAN, and a calculation can end in one that is up to 0.1 eV per atom above the lowest, with another gap and another ranking of the magnetic orders.", "The moments on neptunium are the spins alone, without the orbital moment, which opposes the spin and is usually as large or larger. The real moments on neptunium, and their order, may be quite different, or they may vanish.", "r²SCAN puts the filled 5f levels of neptunium too high and the empty ones too low, so the real gap may be much wider than r²SCAN's, as it was by 1.5 to 2 eV in our tests of three dioxides.", "With spin–orbit coupling a gap in r²SCAN is usually too narrow, so it needn't be nearer the real one than the gap without."], "caution": "Some of these results are doubtful; see the notes after them.", "structure": {"cell": {"a": 8.864}, "sites": [["Cs", "8c", 0.25, 0.25, 0.25], ["Pb", "2a", 0, 0, 0], ["Np", "6b", 0, 0.5, 0.5], ["O", "12d", 0.25, 0, 0.5], ["O", "12e", 0.285, 0, 0]], "relaxed_in": "r²SCAN", "starting_structure": "a calculated one from the Alexandria database"}, "values": {"magnetic_order": "antiferromagnetic", "kind_of_order_is_decided_in_this_method": true, "net_moment_μB_per_formula_unit": 0.0, "site_moments_μB": {"Np": [0.96, -0.96], "O2": [0.04, -0.04]}, "with_spin_orbit": {"sizes_of_spin_moments_μB": {"Np": 0.89}}, "without_it_on_the_same_k_points": {"sizes_of_spin_moments_μB": {"Np": 0.96}}, "list_of_orders": [{"order": "the ground state's order (spins opposed in all of the Np–Np pairs at 4.43 Å)", "energy_meV_per_magnetic_atom": -12.9}, {"order": "spins opposed in 2/3 of the Np–Np pairs at 4.43 Å", "energy_meV_per_magnetic_atom": -8.5}, {"order": "spins opposed in 1/3 of the Np–Np pairs at 4.43 Å", "energy_meV_per_magnetic_atom": -4.6}, {"order": "parallel spins", "energy_meV_per_magnetic_atom": 0}]}, "ground_state": {"method": "r²SCAN", "program": "dft", "energy_above_hull_meV_per_atom": 22}, "notes_on_the_results": {"notes": ["By their coarse meshes of k-points, the list's energies can be several meV off.", "Spins are opposed in all of the Np–Np pairs at 4.43 Å and in none at 6.27 Å. The spins form alternating (111) layers, 2.6 Å apart. The pairs that O bridges at over 140° are Np–O–Np at 4.43 Å (180°), all opposed.", "This is the lowest state found from five collinear starts. The list's distances and energies, per Np, are from rougher runs with fewer k-points, on the structure relaxed from parallel spins. With the full k-points, and relaxed only where that promised a gain, this state lies 12.7 meV per Np below parallel spins. Relaxing this order promised next to no gain, so its structure is the one to which the parallel start relaxed. The list leaves out the state without moments, which lies at +658.", "The ground state's band edges weren't searched for again with spin–orbit coupling, so its gap with that may be too wide."]}}